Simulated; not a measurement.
{"formula": "Sc4Hf3Zr2", "space_group": "P3m1", "property": "relaxed structure and formation energy", "method": {"name": "r²SCAN", "program": "dft", "known_error": "On alloys and other crystals with few anions or none in our tests, it missed measured formation enthalpies by 0.05 eV per atom and volumes by 1.5% on average. Its competing phases and elements may have used any of our builds. Put on one zero, their energies agreed within 0.13 meV per atom in nine of ten, but about one magnetic run in fifty ended in another state."}, "notes": ["A learned potential took the relaxation's first steps, and DFT finished it. No distortion of lower symmetry was looked for, except any that an order of spins or orbitals brings, so the crystal may be unstable against one.", "The values with spin–orbit coupling rest on a further run, with no atom moved and the spins started along c. All the others leave it out.", "The hull is built from a list of measured and predicted phases of these elements, in the same method. Most of those were relaxed by a learned potential and then loosely by DFT, which in a few left the potential's cell as it was.", "In our tests the cohesive energies of 22 transition metals missed by 0.4 eV per atom on average, and a compound carries its elements' errors in proportion.", "The states at the Fermi level are averaged over about 0.1 eV.", "A label such as Sc1 counts that element's sites, in the structure's order.", "The formation energy is relative to hcp Sc (ferromagnetic in r²SCAN, unlike the real metal; the moments lower that metal by about 40 meV per Sc atom), hcp Hf and ω-Zr (lower in r²SCAN than its usual form).", "Our list of phases has no other structure of this formula, so none was compared.", "r²SCAN can give a metal moments that are too large, or that the real one lacks, and can choose the wrong order."], "caution": "Some of these results are doubtful; see the notes after them.", "structure": {"cell": {"a": 3.233, "c": 23.524}, "sites": [["Sc", "1a", 0, 0, 0], ["Sc", "1a", 0, 0, 0.2156], ["Sc", "1b", "1/3", "2/3", 0.3325], ["Sc", "1b", "1/3", "2/3", 0.5463], ["Hf", "1a", 0, 0, 0.4409], ["Hf", "1a", 0, 0, 0.7788], ["Hf", "1b", "1/3", "2/3", 0.1076], ["Zr", "1b", "1/3", "2/3", 0.6746], ["Zr", "1b", "1/3", "2/3", 0.8866]], "relaxed_in": "r²SCAN", "before_relaxation": {"source": "a calculated one from the Alexandria database", "space_group": "P3m1", "cell": {"a": 3.229, "c": 23.448}, "sites": [["Sc", "1a", 0, 0, 0], ["Sc", "1a", 0, 0, 0.2157], ["Sc", "1b", "1/3", "2/3", 0.3317], ["Sc", "1b", "1/3", "2/3", 0.546], ["Hf", "1a", 0, 0, 0.4397], ["Hf", "1a", 0, 0, 0.7788], ["Hf", "1b", "1/3", "2/3", 0.1086], ["Zr", "1b", "1/3", "2/3", 0.6737], ["Zr", "1b", "1/3", "2/3", 0.8876]]}}, "values": {"formation_energy_eV_per_atom": 0.043, "energy_above_hull_meV_per_atom": 55, "cohesive_energy_eV_per_atom": 5.13, "band_gap_eV": 0.0, "states_at_fermi_level_per_eV_per_atom": 0.8, "unenhanced_sommerfeld_coefficient_mJ_per_K2_per_mol_of_atoms": 1.89, "density_g_per_cm3": 7.0, "volume_Å3_per_atom": 23.66, "magnetic_order": "antiferromagnetic", "kind_of_order_is_decided_in_this_method": false, "net_moment_μB_per_formula_unit": 0.0, "formation_energy_with_spin_orbit_eV_per_atom": 0.039, "band_gap_with_spin_orbit_eV": 0.0, "states_at_fermi_level_with_spin_orbit_per_eV_per_atom": 0.81, "dimensions_of_bonding": 3, "is_polar": true, "nearest_neighbours_Å": {"Sc–Zr": 3.02, "Hf–Zr": 3.08, "Sc–Hf": 3.1}, "neighbours": {"Sc1": "3 Hf at 3.15 Å, 6 Sc at 3.23 Å and 3 Zr at 3.26 Å [anticuboctahedron]", "Sc2 and Sc3": "3 Hf at 3.15 to 3.16 Å and 9 Sc at 3.23 to 3.32 Å [anticuboctahedron]", "Sc4": "1 Zr at 3.02 Å, 3 Hf at 3.10 Å and 6 Sc at 3.23 Å", "Hf1 and Hf3": "6 Sc at 3.10 to 3.16 Å and 6 Hf at 3.23 Å [anticuboctahedron]", "Hf2": "6 Zr (3 at 3.08 and 3 at 3.15 Å) and 6 Hf at 3.23 Å [anticuboctahedron]", "Zr1": "1 Sc at 3.02 Å, 3 Hf at 3.08 Å and 6 Zr at 3.23 Å", "Zr2": "3 Hf at 3.15 Å, 6 Zr at 3.23 Å and 3 Sc at 3.26 Å [anticuboctahedron]"}, "lowest_mixture_of_other_formulas": [{"formula": "Sc", "share_of_atoms": 0.4}, {"formula": "HfZr2", "space_group": "P6/mmm", "share_of_atoms": 0.333, "formation_energy_eV_per_atom": -0.03, "structure_is_from": "OQMD"}, {"formula": "ScHf5", "space_group": "P-62m", "share_of_atoms": 0.267, "formation_energy_eV_per_atom": -0.006, "structure_is_from": "the Materials Project"}], "energy_above_that_mixture_meV_per_atom": 55}, "notes_on_the_results": {"notes": ["The magnetic order is undecided, since the lowest states are too close to rank with confidence."]}, "run_times": {"relaxation_and_ground_state": ["The learned potential PET-MAD, first guess at the structure, which DFT may not use (9 atoms): 11 s on 4 vCPUs (Intel Xeon).", "r²SCAN single point, 8 runs (9 atoms): from 15 s (225 k-points, light settings) to 1.7 min (225 k-points, spin-polarised, light settings) on 4 vCPUs (Intel Xeon), summing to 7.1 min.", "r²SCAN single point, 7 runs (spin-polarised): from 17 s (18 atoms, 121 k-points, light settings) to 2.6 min (36 atoms, 72 k-points, light settings) on 16 vCPUs, summing to 6.3 min.", "r²SCAN relaxation (9 atoms, 225 k-points, spin-polarised, 5 steps): 20 s on 16 vCPUs (AMD EPYC).", "r²SCAN single point, 8 runs (18 atoms, 144 k-points, spin-polarised, light settings): 4.4 to 7.0 min each on 16 vCPUs (AMD EPYC), summing to 45 min.", "r²SCAN single point with band energies (18 atoms, 225 k-points, bands at 68 k-points, spin-polarised): 90 s on 16 vCPUs (AMD EPYC).", "r²SCAN single point with density of states (18 atoms, 81 k-points, 648-point k-mesh for the density of states, spin-polarised): 48 s on 16 vCPUs (AMD EPYC).", "r²SCAN+SOC single point with density of states (18 atoms, 81 k-points, 648-point k-mesh for the density of states): 3.5 min on 16 vCPUs (AMD EPYC).", "Together these used 16 vCPU-hours."]}}